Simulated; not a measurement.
{"formula": "Pd8Al2Sn", "space_group": "C2/m", "property": "electric field gradients and quadrupole couplings", "method": {"name": "r²SCAN", "program": "our DFT code", "known_error": "In our tests on 74 crystals, 83 quadrupole couplings of various elements lay typically 10% from the measured ones, and within 25% four times in five, though small ones can be far off."}, "notes": ["The gradients are for atoms at rest. Vzz is the tensor's principal value of largest size. A coupling is the size of eQVzz/h, for the isotope's tabulated quadrupole moment Q (Stone, IAEA, INDC(NDS)-0833, 2021). A site's number counts its element's sites in the structure's order.", "Spin–orbit coupling is left out, which can move the gradients at and beside Sn. In our tests it moved some heavy elements' by next to nothing, and Bi's in Bi₂Se₃ by over half."], "caution": "Some of these results are doubtful; see the notes after them.", "values": {"sites": {"Pd1": {"Vzz_1e21_V_per_m2": 2.37, "asymmetry": 0.31, "isotope": "105Pd", "quadrupole_coupling_size_MHz": 37.8, "highest_NQR_line_MHz": 11.1}, "Pd2": {"Vzz_1e21_V_per_m2": -2.48, "asymmetry": 0.49, "isotope": "105Pd", "quadrupole_coupling_size_MHz": 39.6, "highest_NQR_line_MHz": 11.4}, "Pd3": {"Vzz_1e21_V_per_m2": -5.72, "asymmetry": 0.73, "isotope": "105Pd", "quadrupole_coupling_size_MHz": 91.2, "highest_NQR_line_MHz": 25.2}, "Pd4": {"Vzz_1e21_V_per_m2": 4.65, "asymmetry": 0.59, "isotope": "105Pd", "quadrupole_coupling_size_MHz": 74.3, "highest_NQR_line_MHz": 21.0}, "Al": {"Vzz_1e21_V_per_m2": 1.21, "asymmetry": 0.79, "Vzz_axis": "at 82° to its shortest bond (to Pd)", "isotope": "27Al", "quadrupole_coupling_size_MHz": 4.3, "highest_NQR_line_MHz": 1.18}, "Sn": {"Vzz_1e21_V_per_m2": -10.8, "asymmetry": 0.14}}}, "structure": {"cell": {"a": 13.809, "b": 4.075, "c": 6.263, "beta": 108.93}, "sites": [["Pd", "4i", 0.1039, 0, 0.4724], ["Pd", "4i", 0.178, 0, 0.9345], ["Pd", "4i", 0.336, 0, 0.7619], ["Pd", "4i", 0.4611, 0, 0.265], ["Al", "4i", 0.2882, 0, 0.3377], ["Sn", "2a", 0, 0, 0]], "relaxed_in": "r²SCAN", "starting_structure": "a calculated one from the Alexandria database"}, "ground_state": {"method": "r²SCAN", "program": "our DFT code", "energy_above_hull_meV_per_atom": 34, "magnetic_order": "none"}, "notes_on_the_results": {"notes": ["By Löwdin's projections, Al's p orbital along the axis of Vzz holds 0.68 electrons, and the two across it 0.72 each on average. These counts move charge from anions to cations, so they compare only between sites with like neighbours, and to about 0.03 electron. In our tests an imbalance of under 0.2 electron followed the gradient poorly.", "The gradient at Pd1, Pd2, Pd3 and Pd4 is what is left of large parts that cancel. In our repeats of gradients over 0.3 × 10²¹ V/m² that passed our other checks, our DFT code's and VASP's sizes differed by over a quarter at 3 of 36 sites of Pd and 12 of 55 of Pt.", "At Pd1, Pd2, Pd3, Pd4 and Sn, a coarser mesh of k-points may change the gradient by up to a quarter, or by 0.04 × 10²¹ V/m² where it is small."]}, "run_times": {"this_property": ["Our DFT code, r²SCAN single point with electric field gradients, 2 runs (11 atoms): 10 s (560 k-points) and 20 s (1,250 k-points) on 16 vCPUs (AMD EPYC).", "Our DFT code, r²SCAN single point (11 atoms, 576 k-points): 14 s on 16 vCPUs (AMD EPYC).", "Together these used 12 vCPU-minutes."]}}